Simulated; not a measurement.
{"formula": "SrHf(AsO4)2", "space_group": "C2/m", "property": "spin–orbit splittings at the band edges", "method": {"name": "r²SCAN with spin–orbit coupling", "program": "dft", "known_error": "In our tests on 11 semiconductors with no atom heavier than tellurium, r²SCAN's split-off energies were typically 5% under the measured ones (in Carrier and Wei, arXiv:cond-mat/0403409), while its gaps are usually too narrow, and its spin splittings have had only one test against measurement (Sakano et al., arXiv:1205.3005)."}, "notes": ["The bands, and so the gap, were made self-consistent with spin–orbit coupling, with no atom moved.", "The crystal has an inversion, which with time reversal keeps every level twofold, so no band's spins are split.", "Coordinates of k are in the reciprocal axes of the conventional cell.", "The remaining notes are on the crystal's structure and ground state.", "The gap in r²SCAN is typically 20 to 30% too narrow, by our tests."], "values": {"r²SCAN_gap_without_the_coupling_eV": 4.63, "r²SCAN_gap_with_the_coupling_eV": 4.63, "valence_top_at": "zone-boundary point k = (1, 0, 0)", "conduction_bottom_at": "zone-boundary point k = (1, 0, 0)", "valence_spin_splitting_meV": 0, "valence_spin_splitting_coefficient_α_eV_Å": 0, "conduction_spin_splitting_meV": 0, "conduction_spin_splitting_coefficient_α_eV_Å": 0}, "structure": {"cell": {"a": 8.433, "b": 5.583, "c": 7.578, "beta": 92.24}, "sites": [["Sr", "2a", 0, 0, 0], ["Hf", "2c", 0, 0, 0.5], ["As", "4i", 0.3667, 0, 0.7268], ["O", "4i", 0.2374, 0, 0.5525], ["O", "4i", 0.2939, 0, 0.9258], ["O", "8j", 0.0193, 0.2503, 0.296]], "relaxed_in": "r²SCAN", "starting_structure": "a calculated one, made by putting other elements into a structure from the Materials Project or the Crystallography Open Database and relaxing it with the learned potential PET-OMat"}, "ground_state": {"method": "r²SCAN", "program": "dft", "energy_above_hull_meV_per_atom": 7, "magnetic_order": "none"}, "notes_on_the_results": {"notes": ["Without the coupling, neither edge is a threefold level that lies clear of the other bands, so no split-off energy is given."]}, "run_times": {"this_property": ["r²SCAN+SOC single point with band energies (12 atoms, 48 k-points, with a search for the band edges over many further k-points): 11 s on 16 vCPUs (AMD EPYC)."]}}